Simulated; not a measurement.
{"property": "capture of carriers at a defect's level", "host": "α-quartz SiO₂", "formula": "SiO2", "space_group": "P3_221", "defect": "Ga on a site of Si next to Ge on a site of Si", "symbol": "Ga_Si–Ge_Si", "level": "(0/-1)", "series": ["Capture at the levels of Ga_Si–Ge_Si in α-quartz SiO₂", "Capture at the (0/-1) level of Ga_Si in α-quartz SiO₂, alone and with a neighbouring defect", "Capture at the (0/-1) level of Ge_Si in α-quartz SiO₂, alone and with a neighbouring defect"], "method": "Every value is calculated by DFT, and not measured, in our plane-wave PAW DFT code. Each is under its method's name: the screened hybrid HSE06; DD-r²SCAN, which is r²SCAN with a share of 1/ε∞ = 0.417 of unscreened exact exchange; the middle-range hybrid HISS; or plain r²SCAN, whose gap is too narrow. The cell has 144 sites, on r²SCAN's lattice, with one mean-value k-point and smooth cutoffs centred on 510 eV (HSE06 and HISS) and 540 eV (DD-r²SCAN and r²SCAN). Each charge's start came from a search of many sites, shapes and spins in r²SCAN and HSE06, on an earlier build. HSE06 relaxed those starts. To find two states that a downhill path joins, one charge's structure is then given the other charge and relaxed. Each method relaxed both states at those spins, and followed each along the line through the minima, with closed shells kept unpolarised. Lower electronic states were searched for at both minima's structures, and not at the other points. The points take a looser SCF tolerance than the default, which moved a test's energy by under 0.2 meV. Where the carrier leaves its orbital on the defect, the difference of the two curves is extended as a straight line. Levels have Kumagai and Oba's correction (Phys. Rev. B 89, 195205), and count from that method's own band edges. The ions beyond the cell are added, as a second vibration that a point charge displaces, to the relaxation energies, Huang–Rhys factors, light, barriers and cross-sections. Cross-sections follow Alkauskas, Yan and Van de Walle (Phys. Rev. B 90, 075202), on each method's anharmonic curves. All take HSE06's electron–phonon coupling with the bands within 26 meV of the edge, uncorrected for the cell's charge, and a point charge's Sommerfeld factor at HSE06's harmonic mean mass. That analysis is by our own code. There is no spin–orbit coupling, dispersion term, vibrational entropy or narrowing of the gap by vibrations.", "lab_check": {"result": "This kind missed most of the marks that were set before it was compared with measurements. Only its levels passed. The figures are HSE06's, mostly for Si, Ge and GaN, and no gate oxide or silicon nitride was checked.", "levels": "Passed in HSE06 and DD-r²SCAN, and missed in the other two. 55 of 57 were found, and missed by 0.13 eV on average (10% of the gap), and by up to 0.67. DD-r²SCAN's missed by 0.13, HISS's by 0.18 and r²SCAN's by 0.28. Differences within a host missed by 0.14 eV, which is 90% of their mean size, though those over 0.2 eV had the right sign in 93% of pairs. The only three in oxides (Ga₂O₃ and ZnO) were all about 0.4 eV too shallow (34 to 71% of their depth). HSE06's gaps of GaN and AlN are 8% too narrow, and the other hybrids' 5 to 16% too wide. Oxides' gaps may be further off.", "relaxation_energies": "Missed. 20 were too large by 0.17 eV on average (53% of the measured mean), as an offset and not a factor, and the other hybrids' were larger still. In GaN about 0.07 eV of that comes from how the measured ones are defined. Changes within a host were good to 28%, and those over 0.1 eV had the right sign in 96% of pairs. Ten phonon energies were 37% too low, largely as they leave out the ions beyond the cell.", "light": "Missed. All 16 energies were too low, by 0.45 eV on average (17%; DD-r²SCAN's missed by 12% and HISS's by 11%) and by up to 1.3 in ZnO, though changes over 0.2 eV within a host all had the right sign. Ten widths in GaN were within 11% on average, but their order was unreliable.", "cross_sections": "Missed badly. 30 of 44 got a value. The 16 that release under three times their relaxation energy were off by a median factor of 10, and by up to 10⁵. The other 14 were off by a median factor of about 6,000, and by up to 10¹⁰ or more, nearly all too low, as were all 7 at attractive centres.", "barriers": "Missed. The cross-sections' own had a value for only 11, which missed by 0.02 eV on average, or as much as their size. Of the 16 classical barriers on the curves, 8 were under 0.1 eV, and the rest were 0.12 to 2.3 eV. So a high barrier or a small cross-section here doesn't show that the real capture is slow."}, "known_error": "A random sample, of 69 levels of 25 defects, was repeated in HSE06 in a cell about twice as large, at one k-point. In gaps over 2 eV the levels moved by 0.3% of the gap on average, the relaxation energies by 1.5% of their mean and the barriers by 5% of theirs. In narrower gaps those were 1.3%, 7% and 27%, the last mostly in a few cases. Cross-sections typically moved under twofold, but at worst by over 10⁵ (in Ge). By the later, fuller set of those repeats, about one in nine distances between the minima, and one in seven Huang–Rhys factors, moved by 10% or more. Searching 26 crossings in all coordinates changed their barriers by about 20% of their mean, and lowered 5 by over 0.1 eV. In a small cell, VASP's HSE06 repeated 172 sums of the two relaxation energies to 0.3% of their mean in the wider gaps, and to 0.5% in the narrower. In one more it ended in another electronic state, and was 55% higher. A barrier that rests on an extended curve is rough. Searching 61 defects again, with three times the random moves, found a lower state at 7 of their 183 stable charges (4%).", "definitions": "Q is the mass-weighted distance along the straight line from the higher charge's minimum (x = 0) to the lower's (x = 1). A charge's relaxation energy is its energy at the other's structure above its own minimum. Its phonon energy is from the cell's curvature along Q about that minimum, and its Huang–Rhys factor counts the phonons in its relaxation. A barrier on the curves is the least classical energy at which the two states meet, with the carrier at its band's edge. Tunnelling or a crossing off the line can make a real activation energy far lower, and a repulsive centre's field adds to it. Marcus's is (released − λ)²/4λ, for the mean relaxation energy λ, where the two are within twofold. A capture is inverted if it releases more than the final charge's relaxation energy. Light's energies are vertical ones, between the level and that band's edge. They're given where they lie in the gap and both charges keep the carrier on the defect, and don't show that it glows. A width is at half height, for a Gaussian. It takes one vibration along the line for all those in the cell, and so is narrower than they would give wherever soft and stiff ones both take part. A cross-section is for direct capture by many phonons alone, into one final structure, and is the coefficient over √(3kT/m), with the density-of-states mass. It leaves out capture through excited or hydrogen-like states, other vibrations, Auger capture and light, so a real one can be far larger. The carrier is taken to be in its band, though many oxides trap holes by themselves. A host's atom between the sites, with an empty site beside it, has sometimes just swung aside by about 1 Å, with its bonds whole. A small v is a vacancy.", "notes_with_values_in_HSE06_unless_they_name_another_method": ["Some of these results are doubtful; see the notes after them."], "band_gap_eV": {"HSE06": 7.82, "DD-r²SCAN": 10.58, "HISS": 8.97, "r²SCAN": 6.61}, "level_above_valence_band_eV": {"HSE06": 1.41, "DD-r²SCAN": 3.21, "HISS": 2.07, "r²SCAN": 0.78}, "distance_between_the_minima_u½Å": {"HSE06": 2.95, "DD-r²SCAN": 2.98, "HISS": 3.0, "r²SCAN": 1.48}, "longest_move_of_an_atom_Å": {"HSE06": 0.23, "DD-r²SCAN": 0.24, "HISS": 0.24, "r²SCAN": 0.1}, "part_of_each_relaxation_energy_from_ions_beyond_the_cell_eV": 0.33, "states": [{"charge": 0, "net_spin_μB": 1, "structure_in_HSE06": "One Ge lies on a 4-fold site of Si, with 4 O at 1.71 to 1.81 Å. One Ga lies 0.37 Å from a 4-fold site of Si, with 4 O at 1.76 to 2.01 Å. Those two atoms are 3.48 Å apart.", "relaxation_is_a_rough_one_from_an_extended_curve_in": "r²SCAN", "relaxation_energy_eV": {"HSE06": 0.93, "DD-r²SCAN": 1.54, "HISS": 1.44, "r²SCAN": 0.54}, "phonon_energy_meV": {"HSE06": 28, "DD-r²SCAN": 31, "HISS": 31, "r²SCAN": 29}, "Huang_Rhys_factor": {"HSE06": 24.0, "DD-r²SCAN": 41.0, "HISS": 39.0, "r²SCAN": 9.9}}, {"charge": -1, "net_spin_μB": 0, "structure_in_HSE06": "One Ge lies on a 4-fold site of Si, with 4 O at 1.69 to 1.75 Å. One Ga lies on a 4-fold site of Si, with 4 O at 1.80 to 1.82 Å. Those two atoms are 3.15 Å apart.", "relaxation_energy_eV": {"HSE06": 1.56, "DD-r²SCAN": 1.77, "HISS": 1.74, "r²SCAN": 0.66}, "phonon_energy_meV": {"HSE06": 37, "DD-r²SCAN": 41, "HISS": 40, "r²SCAN": 36}, "Huang_Rhys_factor": {"HSE06": 35.0, "DD-r²SCAN": 38.0, "HISS": 38.0, "r²SCAN": 12.0}}], "electron_capture": {"reaction": "Ga_Si–Ge_Si(0) + e⁻ → Ga_Si–Ge_Si(-1)", "centre": "neutral", "energy_released_eV": {"HSE06": 6.41, "DD-r²SCAN": 7.37, "HISS": 6.9, "r²SCAN": 5.83}, "barrier_rests_on_an_extended_curve_in": "r²SCAN", "barrier_on_the_curves_eV": {"HSE06": "over 2.5", "DD-r²SCAN": "over 2.5", "HISS": "over 2.5", "r²SCAN": "over 2.5"}, "Marcus's_barrier_eV": {"HSE06": "over 2.5", "DD-r²SCAN": "over 2.5", "HISS": "over 2.5", "r²SCAN": "over 2.5"}, "emitted_light_eV": {"HSE06": 4.85, "DD-r²SCAN": 5.6, "HISS": 5.16, "r²SCAN": 5.17}, "its_width_at_0_K_eV": {"HSE06": 0.68, "DD-r²SCAN": 0.71, "HISS": 0.71, "r²SCAN": 0.56}, "absorbed_light_that_frees_the_carrier_eV": {"HSE06": 7.34, "DD-r²SCAN": 8.91, "HISS": 8.35}, "doubts_on_the_cross_section": "In HSE06 the capture releases over three times its relaxation energy, where one vibration gives far too little, and other routes usually take over.", "direct_multiphonon_cross_section_at_300_K_cm²": {"HSE06": "under 1e-24", "DD-r²SCAN": "under 1e-24", "HISS": "under 1e-24", "r²SCAN": "under 1e-24"}, "in_HSE06": {"coupling_eV_per_u½Å": 0.0015, "coupling_taken_at": "Ga_Si–Ge_Si(-1)", "Sommerfeld_factor_at_300_K": 1.0}}, "hole_capture": {"reaction": "Ga_Si–Ge_Si(-1) + h⁺ → Ga_Si–Ge_Si(0)", "centre": "attractive", "energy_released_eV": {"HSE06": 1.41, "DD-r²SCAN": 3.21, "HISS": 2.07, "r²SCAN": 0.78}, "barrier_rests_on_an_extended_curve_in": "HSE06, DD-r²SCAN, HISS and r²SCAN", "barrier_on_the_curves_eV": {"HISS": 0.07, "r²SCAN": 0.03}, "Marcus's_barrier_eV": {"HSE06": 0.01, "DD-r²SCAN": 0.37, "HISS": 0.04, "r²SCAN": 0.01}, "emitted_light_eV": {"HSE06": 0.49, "DD-r²SCAN": 1.67, "HISS": 0.63}, "its_width_at_0_K_eV": {"DD-r²SCAN": 0.66}, "absorbed_light_that_frees_the_carrier_eV": {"HSE06": 2.97, "DD-r²SCAN": 4.98, "HISS": 3.81, "r²SCAN": 1.44}, "doubts_on_the_cross_section": "With the coupling at Ga_Si–Ge_Si(-1) instead, HSE06 gives 1e-14 cm². A value over 1.0e-14 cm² passes what s-wave scattering allows at 300 K, so it only shows that the capture is very fast.", "direct_multiphonon_cross_section_at_300_K_cm²": {"HSE06": 1.5e-13, "DD-r²SCAN": 2.9e-17, "HISS": 2.1e-13, "r²SCAN": 2e-13}, "its_range_among_the_hybrids_in_decades": 3.9, "in_HSE06": {"coupling_eV_per_u½Å": 0.021, "coupling_taken_at": "Ga_Si–Ge_Si(0)", "Sommerfeld_factor_at_300_K": 63.0, "coefficient_at_300_K_cm³_per_s": 8.7e-07, "cross_section_cm²": {"150 K": 2.8e-13, "450 K": 1.2e-13}, "its_activation_energy_near_300_K_eV": -0.02}}, "agreement_between_methods": {"the_level_lies": {"in the gap's lower half": "HSE06, DD-r²SCAN, HISS and r²SCAN"}, "the_lower_barrier_on_the_curves_is": {"the hole's": "HSE06, DD-r²SCAN, HISS and r²SCAN"}, "the_electron's_capture_is": {"inverted": "HSE06, DD-r²SCAN, HISS and r²SCAN"}, "the_hole's_capture_is": {"inverted": "HSE06, DD-r²SCAN, HISS and r²SCAN"}, "range_of_λ_among_the_hybrids_as_percent_of_its_mean": 28}, "atoms_in_HSE06": {"orbital_that_takes_the_carrier": "By Löwdin's projections at x = 0.5 and one k-point, which can make like atoms differ, it has 70% on O7 (mostly p) and 11% on O6 (mostly p), and 1% on the half of the atoms that is furthest from the defect.", "bonds_and_near_distances_that_change_most_Å_from_0_to_-1": ["O7–Ga1 2.008 → 1.816", "O7–Ge1 1.811 → 1.687", "O4–Ga1 1.756 → 1.798", "O2–Ge1 1.707 → 1.746", "O5–Ga1 1.760 → 1.798", "O3–Ge1 1.709 → 1.743"], "columns": "atom | place at x = 0, in Å from the defect's middle | move to x = 1, in Å | moments at x = 0 and 1, in μB | Bader charges likewise", "nearest_atoms": ["Ge1 | 0.47 -1.34 -1.01 | -0.07 0.13 0.01 | 0.03 0.00 | 2.61 2.61", "Ga1 | -0.47 1.34 1.01 | -0.04 -0.17 -0.15 | 0.01 0.00 | 2.05 2.06", "O1 | -0.56 -2.57 -1.58 | 0.03 0.01 0.02 | 0.00 0.00 | -1.48 -1.51", "O2 | 1.40 -0.62 -2.25 | 0.07 -0.09 -0.03 | 0.03 0.00 | -1.47 -1.51", "O3 | 1.43 -1.83 0.32 | 0.00 0.03 -0.04 | 0.00 0.00 | -1.47 -1.51", "O4 | -1.05 2.75 0.13 | -0.10 -0.01 0.14 | 0.02 0.00 | -1.51 -1.54", "O5 | 1.24 1.33 1.41 | -0.05 0.01 0.00 | 0.00 0.00 | -1.52 -1.54", "O6 | -1.53 0.45 2.12 | 0.04 0.06 0.10 | 0.05 0.00 | -1.49 -1.54", "O7 | -0.66 -0.04 -0.44 | 0.00 0.06 -0.10 | 0.84 0.00 | -0.72 -1.31"]}, "curves_in_HSE06": {"columns": "x | Q in u½Å | the cell's energy in eV above its own minimum, of Ga_Si–Ge_Si(0) | of Ga_Si–Ge_Si(-1). Brackets mark a point that the curve leaves out, as one charge's electrons are changing their state there or before it, and a dash one that wasn't obtained.", "points": ["-1.78 | -5.26 | 2.604 | 7.509", "-1.31 | -3.86 | 1.401 | 5.422", "-0.85 | -2.52 | 0.598 | 3.696", "-0.42 | -1.24 | 0.144 | 2.302", "0.00 | 0.00 | 0.000 | 1.223", "0.25 | 0.74 | 0.051 | 0.718", "0.50 | 1.48 | 0.195 | 0.333", "0.75 | 2.22 | 0.397 | 0.087", "1.00 | 2.95 | 0.594 | 0.000", "1.32 | 3.90 | (0.864) | 0.158", "1.62 | 4.77 | – | 0.619", "1.91 | 5.65 | – | 1.418", "2.21 | 6.53 | – | 2.617"]}, "host_crystal": {"primitive_cell_Å": ["4.9192 0.0000 0.0000", "-2.4596 4.2602 0.0000", "0.0000 0.0000 5.4160"], "supercell_matrix": [[-2, 1, 0], [-2, -3, 0], [2, 1, 2]], "nearest_image_Å": 13, "means_over_directions_in_r²SCAN": {"optical_permittivity": 2.4, "static_permittivity": 4.5, "mean_longitudinal_optical_phonon_meV": 124}, "masses_of_one_band_and_valley_in_HSE06": {"electron": {"density_of_states": 0.49, "harmonic_mean": 0.49}, "hole": {"density_of_states": 4.2, "harmonic_mean": 3.0}}}, "notes_on_the_results": {"notes_with_values_in_HSE06_unless_they_name_another_method": ["In HISS the carrier changes its orbital on the defect between the minima. The curves keep to one orbital, so barriers beyond that change are less sure.", "A level that involves a strongly relaxed state can depend on the cell. "]}, "run_times": ["HSE06 relaxation and search for lower electronic states in our DFT code, 3 runs (144 atoms): 19 to 26 s each on one H100.", "HSE06 in our DFT code: both charges' relaxations, the points of both curves, and the searches for lower electronic states (144 atoms): 142 s on one H100.", "HSE06 relaxation of the perfect supercell, and band edges in the primitive cell, in our DFT code (144 atoms): 15 s on one H200.", "HSE06 electron–phonon couplings with the band edges in our DFT code (144 atoms): 137 s on one H100.", "DD-r²SCAN in our DFT code: both charges' relaxations, the points of both curves, and the searches for lower electronic states (144 atoms): 211 s on one H100.", "DD-r²SCAN relaxation of the perfect supercell, and band edges in the primitive cell, in our DFT code (144 atoms): 14 s on one H200.", "HISS in our DFT code: both charges' relaxations, the points of both curves, and the searches for lower electronic states (144 atoms): 208 s on one H100.", "HISS relaxation of the perfect supercell, and band edges in the primitive cell, in our DFT code (144 atoms): 24 s on one H200.", "r²SCAN in our DFT code: both charges' relaxations, the points of both curves, and the searches for lower electronic states (144 atoms): 504 s on 32 vCPUs (Intel Xeon 6975P-C).", "r²SCAN relaxation of the perfect supercell, and band edges in the primitive cell, in our DFT code (144 atoms): 10 s on 32 vCPUs (AMD EPYC)."]}